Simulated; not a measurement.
{"formula": "FePS3", "space_group": "P-1", "property": "the optical frequencies, with the atoms that move in each", "method": {"name": "lattice dynamics at Γ, starting from the crystal as relaxed in PBE", "program": "our DFT code", "run_in": "PBE", "as_run": ["Our DFT code calculated the vibrations at Γ by perturbation theory in PBE, for the relaxed crystal, in its magnetic order."], "in_general": "The harmonic frequencies at the zone centre of the primitive cell are calculated in the ground state's own method and magnetic order, for a metal or an insulator. They leave out the longitudinal shift, anharmonicity and the rest of the zone, so they can't show that a crystal is stable. Against 15 or more crystals' measurements, r²SCAN's and HSE06's highest frequency was typically 2 or 3% off, more if soft. Our DFT code gives the force constants, or VASP the forces on displaced atoms, from which our own scripts take them. The scripts impose the crystal's symmetry and the acoustic sum rule, and find the modes."}, "notes": ["Our DFT code calculated the vibrations at Γ by perturbation theory in PBE, for the relaxed crystal, in its magnetic order."], "values": {"lowest_optical_vibration_at_Γ_in_cm⁻¹": 70, "highest_vibration_at_Γ_without_the_longitudinal_shift_in_cm⁻¹": 551}, "structure": {"cell": {"a": 5.873, "b": 5.903, "c": 7.681, "alpha": 73.77, "beta": 82.93, "gamma": 61.28}, "sites": [["Fe", "2i", 0.1394, 0.135, 0.499], ["P", "2i", 0.489, 0.4577, 0.649], ["S", "2i", 0.1508, 0.435, 0.7057], ["S", "2i", 0.1773, 0.9013, 0.2738], ["S", "2i", 0.4916, 0.7733, 0.708]], "relaxed_in": "PBE", "starting_structure": "a measured one from the Crystallography Open Database"}, "notes_on_the_results": {"notes": ["Optical vibrations at Γ in cm⁻¹, each with the element that has the largest share of its kinetic energy: 70 (61% Fe), 79 (60% S), 117 (66% S), 126 (69% S), 134 (48% S), 152 (78% Fe), 163 (43% Fe), 165 (47% S), 170 (62% S), 199 (96% S), 205 (67% S), 209 (93% S), 211 (69% S), 224 (62% S), 230 (81% S), 239 (84% S), 249 (87% S), 256 (83% S), 266 (70% S), 270 (81% S), 353 (84% S), 415 (75% S), 516 (67% P), 533 (59% P), 545 (69% P), 547 (69% P), 551 (60% P). In a polar crystal these are the transverse frequencies.", "Each element's frequency in cm⁻¹, if one of its atoms moved in every primitive cell, all in step, with the other atoms held, as a root mean square over sites and directions: Fe 154, P 424 and S 268. The root mean square of all the frequencies at Γ, with the three acoustic ones as zero, is 289 cm⁻¹."]}, "run_times": {"this_calculation": ["Our DFT code, PBE DFPT Γ-point phonons with their ground state (20 atoms, 96 k-points, spin-polarised): 24 min on 16 vCPUs (AMD EPYC)."]}}